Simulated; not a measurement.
{"property": "migration barrier of a dopant or an impurity", "host": "W", "host_structure": "bcc", "guest": "Pt", "defect": "Pt on a site of W, paired with a vacancy of W", "definition": "The highest point of the lowest path that was found on which the guest can travel without end in at least one direction, counted from the defect's lowest form (a form is a relaxed local minimum). As for diffusion in equilibrium, the path needn't pass through that form, though a guest that starts there has to get out of it first. Only paths on which the vacancy stays within 4.5 Å of the guest's site count, so the path has any way that the vacancy needs round the guest as well as their exchange. It leaves out the energy to form the vacancy.", "method": "Plane-wave PAW DFT in our DFT code, on the host's r²SCAN lattice, with the supercell fixed and all atoms free. Forms were relaxed from many starts and joined by climbing-image elastic bands, in r²SCAN at 420 eV, in 128 sites with 2×2×2 k-points. In all it took 11 relaxations and 12 bands in r²SCAN. r²SCAN's barrier is from single points on the deciding structures, at 520 eV with 4×4×4 k-points. It has no spin polarisation. There is no zero-point, thermal, spin–orbit or added dispersion term.", "known_errors": "r²SCAN missed 10 measured activation energies of solutes in Cu and Al by 0.23 eV on average (at worst 0.56 too low). No other host was checked. The search can miss a lower form or path. A second one, with other random starts and twice the effort, moved 3 of 97 barriers by over 0.1 eV. VASP, on the same structures, came within 0.02 eV of 18 r²SCAN barriers of closed-shell defects in hosts with a gap, on average, and 0.11 at worst.", "migration_barrier_eV": {"r2SCAN": 1.93}, "r2SCAN_barrier_is_for_travel": "in all three dimensions", "highest_hop_in_which_the_guest_moves": {"top_over_the_lowest_form_eV": {"r2SCAN": 1.07}, "top_over_its_own_lower_end_in_r2SCAN_as_relaxed_eV": 0.92}, "diffusion_by_thermal_vacancies": {"about": "The activation energy is the formation energy, less the binding (positive if they attract), plus the migration barrier, all in r²SCAN.", "r2SCAN_vacancy_formation_eV": 3.67, "r2SCAN_binding_of_the_lowest_pair_eV": 0.84, "r2SCAN_activation_energy_eV": 4.76}, "directions": {"about": "These are r²SCAN's as relaxed, and those by extent count from form A. Directions and planes are in the conventional cell, and stand for their equivalents, which together may span more dimensions than one path does. All but the lowest had a lighter search, and so are upper bounds.", "r2SCAN_barriers_by_extent_of_travel_eV": {"in all three dimensions": 1.74}}, "path": {"about": "Structures and energies here are r²SCAN's as relaxed, before the final single points, and energies count from form A. A letter stands for all of a form's copies by symmetry, and a hop may be taken either way. Up to five of the lowest forms are listed, with those on the path. Other atoms than those named may lie well off their sites.", "forms": {"A": {"r2SCAN_energy_eV": 0.0, "is": "Pt on a site of W, with a site of W empty 2.7 Å from its own. Nearest to the guest are 10 W at 2.71 to 2.99 Å and 3 W at 3.28 Å."}, "B": {"r2SCAN_energy_eV": 0.64, "is": "Pt on a site of W, with a site of W empty 3.2 Å from its own. Nearest to the guest are 8 W at 2.73 to 2.83 Å and 5 W at 3.12 to 3.25 Å."}, "C": {"r2SCAN_energy_eV": 0.83, "is": "Pt on a site of W, with a site of W empty 4.5 Å from its own. Nearest to the guest are 8 W at 2.77 to 2.80 Å and 6 W at 3.11 to 3.16 Å."}}, "hops": [{"hop": 1, "between": ["A", "C"], "largest_moves": "W by 2.7 Å", "r2SCAN_energies_along_it_eV": [0.0, 0.49, 1.64, 1.69, 1.74, 1.54, 1.14, 0.83], "is_the_highest": true}, {"hop": 2, "between": ["A", "A"], "largest_moves": "Pt by 2.3 Å", "r2SCAN_energies_along_it_eV": [0.0, 0.16, 0.65, 0.92, 0.64, 0.18, 0.0]}], "a_sequence_of_hops_that_repeats": [1, 1, 2], "at_the_highest_saddle": "Nearest to the guest are 11 W at 2.68 to 3.09 Å."}, "r2SCAN_as_relaxed_by_sites_in_the_supercell_eV": {"128": 1.74}, "structures": {"about": "The cells are the host's r²SCAN ones. The atoms are those within 4.5 Å of the guest, in Å from it, as r²SCAN relaxed them. The saddle needn't lie beside the lowest form.", "space_group": "Im-3m (229)", "conventional_cell_ang": [[3.169, 0.0, 0.0], [0.0, 3.169, 0.0], [0.0, 0.0, 3.169]], "supercell_ang": [[0.0, 12.676, 0.0], [12.676, 0.0, 0.0], [0.0, 0.0, -12.676]], "lowest_form": ["Pt 0.00 0.00 0.00", "W 1.47 1.47 1.73", "W -1.73 1.47 -1.47", "W 1.47 -1.73 -1.47", "W -1.72 1.46 1.71", "W 1.46 -1.72 1.71", "W -1.72 -1.72 -1.47", "W -1.70 -1.70 1.70", "W 2.98 -0.10 0.10", "W -0.10 -0.10 -2.98", "W -0.10 2.98 0.10", "W -0.13 -0.13 3.28", "W -0.13 -3.28 0.13", "W -3.28 -0.13 0.13", "W 3.02 3.03 0.13", "W 3.02 -0.13 -3.03", "W -0.13 3.03 -3.03", "W 3.04 -0.12 3.30", "W -0.12 3.04 3.30", "W 3.04 -3.30 0.12", "W -3.30 3.04 0.12", "W -0.12 -3.30 -3.04", "W -3.30 -0.12 -3.04"], "highest_saddle": ["Pt 0.00 0.00 0.00", "W -1.83 1.39 -1.38", "W 1.39 -1.83 -1.38", "W 1.37 1.37 1.86", "W -1.79 -1.79 -1.35", "W 1.95 1.95 -0.81", "W -0.17 -0.17 -2.89", "W 1.36 -1.82 1.81", "W -1.82 1.36 1.81", "W -0.27 2.95 0.24", "W 2.95 -0.27 0.24", "W -1.79 -1.79 1.79", "W -3.37 -0.21 0.22", "W -0.21 -3.37 0.22", "W -0.22 -0.22 3.37", "W -0.21 2.96 -2.93", "W 2.96 -0.21 -2.93", "W -3.37 -0.20 -2.95", "W -0.20 -3.37 -2.95", "W -0.21 2.95 3.39", "W 2.95 -0.21 3.39"]}, "warnings_in_any_run_including_those_set_aside": {"cutoff_below_recommended": "The cutoff of 420 eV is below the recommended 500 eV."}, "run_times": ["a stretch of the search, which is many r²SCAN relaxations and elastic bands, in our DFT code, 2 runs (127 atoms): 3,600 to 6,652 s each on 32 vCPUs (AMD EPYC).", "r²SCAN single point, at the higher cutoff and on the finer mesh, in our DFT code, 4 runs (127 atoms): 269 to 390 s each on 16 vCPUs (AMD EPYC).", "r²SCAN single point, at the higher cutoff and on the finer mesh, in our DFT code, 4 runs (127 atoms): 427 to 643 s each on 32 vCPUs (AMD EPYC).", "r²SCAN relaxation and single point of a cell without the pair, in our DFT code, 3 runs (127 to 128 atoms): 449 to 496 s each on 16 vCPUs (AMD EPYC).", "r²SCAN relaxation and single point of a cell without the pair, in our DFT code, 3 runs (127 to 128 atoms): 498 to 635 s each on 32 vCPUs (AMD EPYC)."]}